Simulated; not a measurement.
{"step": "SiH2OC(CH3)(CHC(CH3)(O))* → acac* + SiH2*", "abbreviations": {"acac": "acetylacetonate, C5H7O2"}, "face": "PtSi(011)", "about": "Part of a network of reactions for the thermal atomic layer deposition of PtSi on itself. The slab was cut from the crystal at rev-vdW-DF2's lattice (a = 5.657, b = 3.626, c = 5.967 Å), and is 8.2 Å thick, with its lowest 50% of atoms held and Si outermost. In rev-vdW-DF2 it had the lowest surface energy of 37 endings of 9 low-index faces that aren't polar, each in its smallest cell, at chemical potentials midway between those of the film's equilibria with its two neighbouring solids. In rev-vdW-DF2's tests of this slab with Cl, CO and an adatom, a finer k-mesh than the energies' moved an energy of adsorption by up to 0.02 eV (1.4%), and more held layers by 0.11 eV (9.7%), where the percentages are of those energies' mean size.", "method": "Plane-wave PAW DFT in our DFT code. rev-vdW-DF2 made the structures and vibrations, from starts that learned potentials proposed, and r²SCAN+rVV10, optB88-vdW and RPBE are single points on those structures. optB88-vdW is close kin to rev-vdW-DF2, so their agreement shows little, and RPBE has no dispersion, so it binds large fragments too weakly. A star marks what is adsorbed. Each fragment is alone in its cell on a clean face, where a film that grows is crowded and rough. Energies are electronic, with no zero-point energy unless they say so. The slab is Pt48Si48, with its lowest 48 atoms held, in a cell of 1.58 nm² by 25 Å, with a dipole correction. Its k-mesh is 2×2 shifted for structures and 2×2 shifted for energies, which are extrapolated from a Gaussian smearing of 0.2 eV. Each energy had a search for lower electronic states. rev-vdW-DF2's also tested for a magnet, and the other methods have spin only where it found one. Wavenumbers are with the slab held still, so by the reduced mass the stretch of a bond to one of its atoms is too low, by up to about half where that atom is much the lighter. Reactants and products are each at their lowest found, and apart, from runs that aren't among those timed here. Atoms count as bonded within 1.22 times the sum of their covalent radii plus 0.1 Å, and hollows of different stacking aren't told apart.", "search": "The learned potential PET-MAD began 18 scans and 40 guesses with the bonds half made, and refined the lowest, which it also tried at 24 other places. Another learned potential climbed from 32 copies of the lowest tops. DFT tried 4 of the lowest paths, and a lower one may exist. Moves between sites and conformers are taken to be faster than the step. One calculator jumped between all these structures, which is the likely cause of any warning on its trajectory's energy.", "known_errors": ["Against 15 barriers of small molecules on Ru, Rh, Ir and NiAl, derived from measurements (three are those of functionals that match molecular beams, one of them RPBE), the mean absolute error was 0.41 eV (46% of the mean size) in rev-vdW-DF2, 0.50 (55%) in r²SCAN+rVV10, 0.35 (39%) in optB88-vdW and 0.16 (18%) in RPBE. On average rev-vdW-DF2 put the 7 from the gas 0.56 eV (77%) too low, the 5 splittings on the surface 0.29 eV (31%) too low and the 3 recombinations 0.28 eV (22%) too high. In rev-vdW-DF2, 29 differences between them of over 0.2 eV (0.87 on average) were 58% off, and 86% had the right sign. So rev-vdW-DF2 missed our pass mark (0.2 eV and 25%, with differences under 50% off and 85% right in sign). RPBE met it. Trends between faces are barely tested. No measured case had a halogen, a precursor or a large ligand, or was on Mo or a silicide.", "A random 162 steps were searched again on PET-MAD alone, about three times as hard and from another seed. In rev-vdW-DF2 its top was over 0.1 eV lower (about 14% of a typical barrier) in 24, and that much higher in 11. Only 10 of the lower ones were converged saddles that lead to the products, and those were at most 0.5 eV lower.", "As a test of the program alone, VASP made r²SCAN+rVV10 single points on the same structures for 1099 steps of smaller fragments without spin. Its barriers differed from our DFT code's by a mean 0.004 eV (0.6% of their mean size), and by at most 0.03."], "outcome": "The top is a saddle that was converged on DFT's forces, with a negative curvature along its mode. DFT relaxations from its two sides gave the structures before and after it. Those could stop at 0.05 eV/Å, so either may be a shelf and no true minimum.", "top_above_the_reactants_eV": {"rev-vdW-DF2": 1.24, "r²SCAN+rVV10": 1.3, "optB88-vdW": 1.23, "RPBE": 1.05, "range": "0.25 eV, 21% of their mean size (0.07 eV without RPBE)"}, "reaction_energy_eV": {"rev-vdW-DF2": 0.47, "r²SCAN+rVV10": 0.39, "optB88-vdW": 0.5, "RPBE": 0.14, "range": "0.36 eV, 96% of their mean size (0.11 eV without RPBE)", "signs": "agree"}, "rates": {"about": "By transition-state theory, at kT/h over the highest in free energy of the top and the two sides, with no tunnelling, diffusion or count of equivalent paths. Where two fragments meet, a constant is per site, and is to be multiplied by both coverages. The adsorbate's atoms vibrate harmonically on a rigid slab, with imaginary modes and those under 50 cm⁻¹ raised to that, which understates the entropy of what is loosely bound.", "°C": [200, 300, 400], "forward": {"rev-vdW-DF2_zero_point_change_to_the_top_eV": -0.08, "rev-vdW-DF2_prefactor_over_the_top_at_300_°C_per_s": "1.3e+14", "log10_rate_constant_per_s": {"rev-vdW-DF2": [1.7, 4.0, 5.6], "r²SCAN+rVV10": [1.0, 3.4, 5.1], "optB88-vdW": [1.7, 4.0, 5.6], "RPBE": [3.7, 5.6, 7.0], "range": [2.7, 2.2, 1.9], "range_without_RPBE": [0.7, 0.6, 0.5]}}, "backward": {"rev-vdW-DF2_zero_point_change_to_the_top_eV": -0.02, "rev-vdW-DF2_prefactor_over_the_top_at_300_°C_per_s": "4.0e+12", "log10_rate_constant_per_s": {"rev-vdW-DF2": [4.7, 6.1, 7.1], "r²SCAN+rVV10": [3.0, 4.7, 5.9], "optB88-vdW": [4.9, 6.3, 7.2], "RPBE": [3.1, 4.7, 5.9], "range": [1.9, 1.6, 1.3], "range_without_RPBE": [1.9, 1.6, 1.3]}}}, "in_rev-vdW-DF2": {"apart": {"SiH2OC(CH3)(CHC(CH3)(O))*": "O to 1 Si; C to 1 Si; Si to 1 Pt", "acac*": "O to 1 Si (×2)", "SiH2*": "Si to 1 Pt and 1 Si"}, "along_the_path": {"before": {"eV_against_the_top_on_the_structures_mesh": -0.13, "parting_O14–Si15_Å": 1.86, "bonded": "O to 1 Si (×2); Si to 1 Pt and 1 Si"}, "top": {"eV_against_the_top_on_the_structures_mesh": 0.0, "parting_O14–Si15_Å": 2.18, "bonded": "O to 1 Si (×2); Si to 1 Pt"}, "after": {"eV_against_the_top_on_the_structures_mesh": -0.83, "parting_O14–Si15_Å": 3.8, "bonded": "O to 1 Si (×2); Si to 2 Pt and 1 Si"}}, "at_the_top": {"bonds_to_the_slab_Å": {"O6–Si(s)": [1.71], "O14–Si(s)": [1.8], "Si15–Pt(s)": [2.36]}, "own_bonds_Å": {"C1–C5": 1.49, "C5–O6": 1.33, "C5–C7": 1.4, "C7–C9": 1.39, "C9–C10": 1.48, "C9–O14": 1.37, "O14–Si15": 2.18, "Si15–H16": 1.5, "Si15–H17": 1.49}, "bader_charge_e": -0.61, "bader_charges_e": {"C1": 0.02, "C5": 0.62, "O6": -1.37, "C7": 0.01, "C9": 0.5, "C10": 0.03, "O14": -1.38, "Si15": 1.99}, "work_function_eV": {"clean": 5.07, "with_it": 4.2}, "d_band_centre_of_the_bonded_atoms_when_clean_eV": -3.52, "moment_of_the_cell_μB": 0.58, "largest_move_of_a_slab_atom_Å": 0.14, "wavenumbers_cm-1": "192i 46 54 85 105 115 127 146 160 184 202 270 315 333 373 409 460 467 497 522 581 601 684 829 858 912 914 984 987 994 1010 1120 1220 1286 1321 1346 1350 1399 1402 1418 1439 1524 2120 2156 2865 2882 2956 2956 3047 3051 3090", "structure_Å": "C1 0.00 0.00 2.75; H2 0.84 0.03 3.46; H3 0.32 -0.53 1.83; H4 -0.82 -0.60 3.18; C5 -0.50 1.35 2.39; O6 -1.55 1.37 1.58; C7 0.08 2.53 2.91; H8 0.84 2.36 3.67; C9 -0.16 3.86 2.63; C10 0.53 4.99 3.30; H11 -0.20 5.72 3.68; H12 1.16 5.54 2.57; H13 1.18 4.64 4.12; O14 -1.01 4.26 1.62; Si15 -3.16 4.18 1.25; H16 -3.64 3.27 2.33; H17 -3.21 5.58 1.76; Si(s) -1.74 1.26 -0.11; Si(s) -0.53 4.53 -0.09; Pt(s) -2.58 3.42 -0.90"}}, "notes": ["The top's structure and vibrations were found without spin. Its single point has spin, which lowers it by 0.03 eV in rev-vdW-DF2."], "run_times": ["a search for a fragment's poses with the learned potential PET-MAD (113 atoms): 920 s on 16 vCPUs (AMD EPYC).", "a search for a step's saddles with the learned potential PET-MAD (113 atoms): 1,175 s on 16 vCPUs (Intel Xeon).", "rev-vdW-DF2 search for a saddle and its ends in our DFT code, with the learned potential PET-MAD choosing the steps, 2 runs (113 atoms): 485 to 2,343 s each on 16 vCPUs (AMD EPYC).", "rev-vdW-DF2 relaxation of a slab in our DFT code (96 atoms): 43 s on 16 vCPUs (AMD EPYC).", "rev-vdW-DF2 single point on a slab in our DFT code, with a search for lower electronic states, 3 runs (96 to 113 atoms): 25 to 1,624 s each on 16 vCPUs (AMD EPYC, Intel Xeon).", "r²SCAN+rVV10 single point on a slab in our DFT code, with a search for lower electronic states, 2 runs (96 to 113 atoms): 137 to 904 s each on 16 vCPUs (AMD EPYC, Intel Xeon).", "optB88-vdW single point on a slab in our DFT code, with a search for lower electronic states, 2 runs (96 to 113 atoms): 42 to 283 s each on 16 vCPUs (AMD EPYC).", "RPBE single point on a slab in our DFT code, with a search for lower electronic states, 2 runs (96 to 113 atoms): 25 to 321 s each on 16 vCPUs (AMD EPYC, Intel Xeon).", "searches for saddles and their ends with a learned potential, and not DFT (113 atoms): 10 s on one shared H100.", "rev-vdW-DF2 force constants of an adsorbate by finite differences in our DFT code, 3 runs (113 atoms): 848 to 1,751 s each on 16 vCPUs (AMD EPYC, Intel Xeon)."]}